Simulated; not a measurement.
{"formula": "Ca3SnF2", "space_group": "Cmcm", "property": "infrared spectrum", "method": {"name": "r²SCAN, from the harmonic vibrations at Γ and the Born charges", "program": "dft", "known_error": "In our tests of r²SCAN on 200 measured infrared and Raman lines of 41 crystals, half of the frequencies were within 1.6% and nine in ten within 7%, soft ones worst, but no intensity was compared with a measurement."}, "notes": ["By symmetry, the optical modes are 5Ag + 6B1g + 3B2g + 4B3g, seen in Raman spectra alone; 4B1u + 5B2u + 4B3u, seen in infrared spectra alone; and 2Au, seen in neither.", "Only a few kinds of bond are examined in naming a mode's motion, so it may also stretch others.", "The lines are at their harmonic, transverse frequencies. Stability away from Γ wasn't calculated. Intensities are areas, averaged over directions and for a mole of the formula as it's written. A relative one has the largest as 100, and is null where symmetry forbids the line. Brackets give the direction of the field that is absorbed. Only the main shares of the kinetic energy are given.", "The values leave out spin–orbit coupling.", "The remaining notes are on the crystal's structure and ground state.", "The gap in r²SCAN is typically 20 to 30% too narrow, by our tests."], "caution": "Some of these results are doubtful; see the notes after them.", "structure": {"cell": {"a": 8.976, "b": 11.615, "c": 5.262}, "sites": [["Ca", "4c", 0, 0.1114, 0.25], ["Ca", "8g", 0.2013, 0.3865, 0.25], ["Sn", "4c", 0, 0.6959, 0.25], ["F", "8e", 0.1529, 0, 0]], "relaxed_in": "r²SCAN", "starting_structure": "a calculated one from the Alexandria database"}, "values": {"infrared_active_lines": 13, "strongest_line_cm-1": 310, "its_intensity_km_per_mol": 781, "total_intensity_km_per_mol": 2888, "highest_polar_longitudinal_frequency_cm-1": 407, "lines": [{"frequency_cm-1": 51, "symmetry": "B1g", "relative_intensity": null, "raman_active": true, "kinetic_energy": "Ca 83%"}, {"frequency_cm-1": 75, "symmetry": "Ag", "relative_intensity": null, "raman_active": true, "kinetic_energy": "Sn 91%"}, {"frequency_cm-1": 76, "symmetry": "B1g", "relative_intensity": null, "raman_active": true, "kinetic_energy": "Sn 73%, Ca 25%"}, {"frequency_cm-1": 91, "symmetry": "B2u (∥ b)", "relative_intensity": 27, "raman_active": false, "kinetic_energy": "Ca 54%, Sn 45%"}, {"frequency_cm-1": 91, "symmetry": "B3u (∥ a)", "relative_intensity": 35, "raman_active": false, "kinetic_energy": "Sn 55%, Ca 40%"}, {"frequency_cm-1": 97, "symmetry": "B3g", "relative_intensity": null, "raman_active": true, "kinetic_energy": "Sn 98%"}, {"frequency_cm-1": 112, "symmetry": "B1u (∥ c)", "relative_intensity": 22, "raman_active": false, "kinetic_energy": "Sn 48%, Ca 35%, F 17%"}, {"frequency_cm-1": 112, "symmetry": "B3u (∥ a)", "relative_intensity": 5, "raman_active": false, "kinetic_energy": "Ca 90%"}, {"frequency_cm-1": 118, "symmetry": "B2g", "relative_intensity": null, "raman_active": true, "kinetic_energy": "Ca 80%, F 20%"}, {"frequency_cm-1": 135, "symmetry": "B2u (∥ b)", "relative_intensity": 0, "raman_active": false, "kinetic_energy": "Ca 79%"}, {"frequency_cm-1": 140, "symmetry": "Ag", "relative_intensity": null, "raman_active": true, "kinetic_energy": "Ca 93%"}, {"frequency_cm-1": 146, "symmetry": "B1g", "relative_intensity": null, "raman_active": true, "kinetic_energy": "Ca 66%, F 18%, Sn 17%"}, {"frequency_cm-1": 158, "symmetry": "B1u (∥ c)", "relative_intensity": 7, "raman_active": false, "kinetic_energy": "Ca 73%, F 17%"}, {"frequency_cm-1": 159, "symmetry": "B3g", "relative_intensity": null, "raman_active": true, "kinetic_energy": "Ca 90%"}, {"frequency_cm-1": 164, "symmetry": "Ag", "relative_intensity": null, "raman_active": true, "kinetic_energy": "Ca 86%"}, {"frequency_cm-1": 183, "symmetry": "B1g", "relative_intensity": null, "raman_active": true, "kinetic_energy": "Ca 92%"}, {"frequency_cm-1": 184, "symmetry": "Au", "relative_intensity": null, "raman_active": false, "kinetic_energy": "Ca 81%, F 19%"}, {"frequency_cm-1": 231, "symmetry": "B2u (∥ b)", "relative_intensity": 7, "raman_active": false, "kinetic_energy": "Ca 90%"}, {"frequency_cm-1": 232, "symmetry": "B2g", "relative_intensity": null, "raman_active": true, "kinetic_energy": "F 98%", "motion": "stretches Ca–F"}, {"frequency_cm-1": 250, "symmetry": "B3g", "relative_intensity": null, "raman_active": true, "kinetic_energy": "Ca 100%"}, {"frequency_cm-1": 258, "symmetry": "Au", "relative_intensity": null, "raman_active": false, "kinetic_energy": "F 81%, Ca 19%", "motion": "stretches Ca–F"}, {"frequency_cm-1": 269, "symmetry": "B1u (∥ c)", "relative_intensity": 15, "raman_active": false, "kinetic_energy": "F 70%, Ca 30%", "motion": "stretches Ca–F"}, {"frequency_cm-1": 278, "symmetry": "B2g", "relative_intensity": null, "raman_active": true, "kinetic_energy": "F 81%, Ca 19%", "motion": "stretches Ca–F"}, {"frequency_cm-1": 279, "symmetry": "B3u (∥ a)", "relative_intensity": 2, "raman_active": false, "kinetic_energy": "Ca 99%"}, {"frequency_cm-1": 280, "symmetry": "B1u (∥ c)", "relative_intensity": 57, "raman_active": false, "kinetic_energy": "F 81%, Ca 19%", "motion": "stretches Ca–F"}, {"frequency_cm-1": 288, "symmetry": "Ag", "relative_intensity": null, "raman_active": true, "kinetic_energy": "Ca 89%"}, {"frequency_cm-1": 295, "symmetry": "B1g", "relative_intensity": null, "raman_active": true, "kinetic_energy": "F 73%, Ca 27%", "motion": "stretches Ca–F"}, {"frequency_cm-1": 305, "symmetry": "B3u (∥ a)", "relative_intensity": 93, "raman_active": false, "kinetic_energy": "F 72%, Ca 27%", "motion": "stretches Ca–F"}, {"frequency_cm-1": 310, "symmetry": "B2u (∥ b)", "relative_intensity": 100, "raman_active": false, "kinetic_energy": "F 74%, Ca 25%", "motion": "stretches Ca–F"}, {"frequency_cm-1": 315, "symmetry": "B3g", "relative_intensity": null, "raman_active": true, "kinetic_energy": "F 91%", "motion": "stretches Ca–F"}, {"frequency_cm-1": 356, "symmetry": "Ag", "relative_intensity": null, "raman_active": true, "kinetic_energy": "F 75%, Ca 25%", "motion": "stretches Ca–F"}, {"frequency_cm-1": 400, "symmetry": "B1g", "relative_intensity": null, "raman_active": true, "kinetic_energy": "F 92%", "motion": "stretches Ca–F"}, {"frequency_cm-1": 407, "symmetry": "B2u (∥ b)", "relative_intensity": 0, "raman_active": false, "kinetic_energy": "F 91%", "motion": "stretches Ca–F"}]}, "ground_state": {"method": "r²SCAN", "program": "dft", "energy_above_hull_meV_per_atom": 8, "magnetic_order": "none"}, "notes_on_the_results": {"notes": ["The second strongest line, at 305 cm⁻¹, is 93% as strong as the strongest, so a small error could make them change places.", "The Born charges, as means over directions and each element's atoms, are 2.40 for Ca, −3.21 for Sn and −2.00 for F. A line's dipole needn't follow from the mean Born charges, since their principal values run from 1.49 to 3.50 for Ca, from −4.03 to −2.17 for Sn and from −2.43 to −1.50 for F."]}, "run_times": {"this_property": ["r²SCAN DFPT Γ-point phonons, permittivity and Born charges with their ground state (12 atoms, 90 k-points, 432-point k-mesh for the density and further k-points of its own for the field's response): 98 s on 16 vCPUs (AMD EPYC)."]}}